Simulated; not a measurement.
{"formula": "Na3AsO3S", "space_group": "R3c", "property": "refractive index and optical absorption", "method": {"name": "r²SCAN by independent particles, moved to HSE06's gap, without excitons, local fields, phonons or spin–orbit coupling", "program": "dft", "known_error": "In our tests on 54 crystals with direct gaps over 1.2 eV, it missed the refractive index measured below the gap by 3% on average, while Abbe numbers were about a quarter too high, and absorption near the edge was often only half the measured."}, "notes": ["Local fields, which are strong in a molecule or a molecular ion, would lower the index most along its bonds, and can halve the birefringence.", "The remaining notes are on the crystal's structure and ground state.", "The gap in r²SCAN is typically 20 to 30% too narrow, by our tests."], "values": {"refractive_index_at_long_wavelengths": 1.73, "electronic_permittivity": 2.99, "refractive_index_at_589_nm": 1.76, "refractive_index_at_589_nm_by_polarisation": {"across c": 1.72, "along c": 1.84}, "birefringence_at_long_wavelengths": 0.112, "birefringence_at_589_nm": 0.127, "abbe_number": 33, "onset_of_direct_absorption_at_1_per_μm_eV": 5.11, "onset_above_band_gap_eV": 0.36, "onset_of_direct_absorption_at_10_per_μm_eV": 5.74, "direct_absorption_at_589_nm_per_μm": 0, "efficiency_of_an_ideal_solar_cell_0.5_μm_thick_by_direct_absorption_percent": 0.0}, "structure": {"cell": {"a": 8.596, "c": 11.868}, "sites": [["Na", "18b", 0.0091, 0.3168, 0], ["As", "6a", 0, 0, 0.2782], ["O", "18b", 0.0074, 0.1901, 0.8242], ["S", "6a", 0, 0, 0.0949]], "relaxed_in": "r²SCAN", "starting_structure": "a calculated one, made by putting other elements into a structure from the Materials Project or the Crystallography Open Database and relaxing it with the learned potential PET-OMat"}, "ground_state": {"method": "r²SCAN", "program": "dft", "energy_above_hull_meV_per_atom": 1, "magnetic_order": "none"}, "notes_on_the_results": {"notes": ["Every transition is moved up by 0.84 eV, which makes the least direct gap 4.75 eV, as in HSE06. That is also its band gap.", "The transition across r²SCAN's least direct gap, at Γ, is forbidden or nearly so: its Kane energy 2|p|²/m is under 0.01 eV. The first transition at that point whose mean Kane energy is 1 eV or more lies 0.33 eV higher.", "Direct absorption that is under 1 per μm, but can still matter in a thick piece, begins at the least direct gap of 4.75 eV.", "Some polarisation reaches 1 per μm at 5.09 eV, and at 5.18 eV all of them do, a spread of 0.08 eV. By axis, it is first reached at 5.09 eV across c and 5.18 eV along c.", "Up to 12 eV, the mean ε₂, smoothed by 0.1 eV, has 5 peaks, of which the lowest in energy and the most prominent are 2.7 at 6.6 eV, 4.3 at 7.6 eV, 5.7 at 9.9 eV and 3.3 at 11.6 eV.", "The onsets share the error of HSE06's gap. In our tests on crystals other than halides to which it gave 4 to 6 eV, HSE06 missed 14 measured band gaps by 0.4 eV on average, nearly always too narrow, and 28 edges of absorption by as much, either way."]}, "run_times": {"this_property": ["HSE06 single point with band energies (16 atoms, 3×3×3 k-mesh, bands at 4 k-points): 44 s on 16 vCPUs (Intel Xeon).", "r²SCAN single point with independent-particle optics (16 atoms, 80 k-points, 119 bands, k·p interpolation between the k-points): 57 s on 4 vCPUs (Intel Xeon).", "r²SCAN single point with independent-particle optics (16 atoms, 80 k-points, 1 k-point for the optics, 30 empty bands): 21 s on 4 vCPUs (Intel Xeon).", "Together these used 17 vCPU-minutes."]}}